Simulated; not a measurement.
{"formula": "YZrAl2", "space_group": "Pmmm", "property": "electric field gradients and quadrupole couplings", "method": {"name": "r²SCAN", "program": "dft", "known_error": "In our tests on 74 crystals, none a known magnet or with a U, 83 quadrupole couplings lay typically 10% from the measured ones, but small ones can be far off, and in four salts with nearly degenerate d orbitals Fe's Mössbauer splittings were mostly 1.6 to 3 times too large."}, "notes": ["The gradients are for atoms at rest. Vzz is the tensor's principal value of largest size. A coupling is the size of eQVzz/h, for the isotope's tabulated quadrupole moment Q (Stone, IAEA, INDC(NDS)-0833, 2021).", "The gradients are those of the magnetic state, whose order, uneven filling of the orbitals or slight distortion can give a site a gradient or an asymmetry that the structure's symmetry forbids. Where it makes a site's atoms differ, the largest is given. An NQR line leaves out the hyperfine field of that order, which would split it."], "caution": "Some of these results are doubtful; see the notes after them.", "values": {"sites": {"Y": {"Vzz_1e21_V_per_m2": 6.95, "asymmetry": 0.71}, "Zr": {"Vzz_1e21_V_per_m2": -5.54, "asymmetry": 0.0, "isotope": "91Zr", "quadrupole_coupling_size_MHz": 23.6, "highest_NQR_line_MHz": 7.08}, "Al": {"Vzz_1e21_V_per_m2": -2.29, "asymmetry": 0.14, "Vzz_axis": "along b", "isotope": "27Al", "quadrupole_coupling_size_MHz": 8.12, "highest_NQR_line_MHz": 2.43}}}, "structure": {"cell": {"a": 3.157, "b": 4.129, "c": 6.515}, "sites": [["Y", "1a", 0, 0, 0], ["Zr", "1c", 0, 0, 0.5], ["Al", "2t", 0.5, 0.5, 0.2803]], "relaxed_in": "r²SCAN", "starting_structure": "a calculated one from the Alexandria database"}, "ground_state": {"method": "r²SCAN", "program": "dft", "energy_above_hull_meV_per_atom": 93, "magnetic_order": "antiferromagnetic", "kind_of_order_is_decided_in_this_method": false}, "notes_on_the_results": {"notes": ["By Löwdin's projections, Al's p orbital along the axis of Vzz holds 0.89 electrons, and the two across it 0.73 each on average. These counts move charge from anions to cations, so they compare only between sites with like neighbours, and to about 0.03 electron. In our tests an imbalance of under 0.2 electron followed the gradient poorly.", "At Y and Zr, a coarser mesh of k-points may change the gradient by up to a quarter, or by 0.04 × 10²¹ V/m² where it is small.", "The remaining notes are on the crystal's structure and ground state.", "The magnetic order is undecided, since the lowest states are too close to rank with confidence. DFT often gives a metal weak moments that the real one lacks, so this one's may not be real."]}, "run_times": {"this_property": ["r²SCAN single point with electric field gradients, 2 runs (8 atoms, spin-polarised): 26 s (1,152 k-points) and 42 s (2,268 k-points) on 16 vCPUs (AMD EPYC).", "r²SCAN single point (8 atoms, 1,260 k-points, spin-polarised): 26 s on 16 vCPUs (AMD EPYC).", "Together these used 25 vCPU-minutes."]}}